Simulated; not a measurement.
{"formula": "ZnS", "space_group": "F-43m", "property": "the elastic constants, and the bulk, shear and Young's moduli", "method": {"name": "small strains, starting from the crystal as relaxed in RPBE", "program": "our DFT code", "run_in": "RPBE", "as_run": ["Our DFT code strained the relaxed crystal, in RPBE."], "in_general": "The cell is strained slightly along each independent direction, its atoms are relaxed, and the elastic constants are read from the stresses, in the ground state's own method and magnetic order. The moduli are Hill's means for a dense polycrystal at 0 K. They say how a perfect crystal gives at first, and nothing of when it yields or breaks. Our DFT code, VASP or ABINIT gives the forces and stresses, and our own scripts fit the constants to them. Outside our DFT code they also relax the atoms, and they correct VASP's stress for its cutoff."}, "notes": ["Our DFT code strained the relaxed crystal, in RPBE."], "structure": {"cell": {"a": 5.511}, "sites": [["Zn", "4a", 0, 0, 0], ["S", "4c", 0.25, 0.25, 0.25]], "relaxed_in": "RPBE", "starting_structure": "a measured one from the Crystallography Open Database"}, "values": {"bulk_modulus_in_GPa": 62, "shear_modulus_in_GPa": 32, "Young's_modulus_in_GPa": 82}, "notes_on_the_results": {"notes": ["Elastic constants in GPa (atoms relaxed under strains of about 1%): C₁₁ = 88.8, C₁₂ = 48.7, C₄₄ = 43.7.", "A polycrystal, by Hill's mean: bulk modulus 62.0 GPa, shear modulus 32.0 GPa, Young's modulus 81.9 GPa, Poisson's ratio 0.28."]}, "run_times": {"this_calculation": ["Our DFT code, RPBE relaxation in a fixed cell for the elastic constants, 2 runs (2 atoms, 432 k-points, 3 steps): 10 s each on 4 vCPUs (Intel Xeon)."]}}